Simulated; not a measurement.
{"formula": "K2NaSb", "space_group": "P6_3/mmc", "property": "relaxed structure and formation energy", "method": {"name": "r²SCAN+rVV10", "program": "dft"}, "notes": ["A learned potential took the relaxation's first steps, and DFT finished it. No distortion of lower symmetry was looked for, except any that an order of spins or orbitals brings, so the crystal may be unstable against one.", "The values with spin–orbit coupling rest on a further run, with no atom moved. All the others leave it out.", "The hull is built from a list of measured and predicted phases of these elements, in the same method. Most of those were relaxed by a learned potential and then loosely by DFT, which in a few left the potential's cell as it was.", "The formation energy is relative to bcc K, bcc Na and rhombohedral Sb.", "Without spin–orbit coupling, a narrow gap in r²SCAN+rVV10 of a compound of Sb, Te, Hg or Tl can be too wide as well as too narrow.", "With spin–orbit coupling a gap in r²SCAN+rVV10 is usually too narrow, so it needn't be nearer the real one than the gap without."], "structure": {"cell": {"a": 5.585, "c": 10.905}, "sites": [["K", "4f", "1/3", "2/3", 0.5856], ["Na", "2b", 0, 0, 0.25], ["Sb", "2c", "1/3", "2/3", 0.25]], "relaxed_in": "r²SCAN+rVV10", "before_relaxation": {"source": "a calculated one, made by putting other elements into a structure from the Materials Project or the Crystallography Open Database and relaxing it with the learned potential PET-OMat", "space_group": "P6_3/mmc", "cell": {"a": 5.668, "c": 11.135}, "sites": [["K", "4f", "1/3", "2/3", 0.5856], ["Na", "2b", 0, 0, 0.25], ["Sb", "2c", "1/3", "2/3", 0.25]]}}, "values": {"formation_energy_eV_per_atom": -0.582, "energy_above_hull_meV_per_atom": 0, "cohesive_energy_eV_per_atom": 2.02, "band_gap_eV": 0.85, "gap_is_direct": true, "least_direct_gap_eV": 0.85, "density_g_per_cm3": 2.51, "volume_Å3_per_atom": 36.83, "magnetic_order": "none", "formation_energy_with_spin_orbit_eV_per_atom": -0.582, "band_gap_with_spin_orbit_eV": 0.7, "least_direct_gap_with_spin_orbit_eV": 0.7, "dimensions_of_bonding": 3, "is_polar": false, "nearest_neighbours_Å": {"Na–Sb": 3.22, "K–K": 3.59}, "neighbours": {"K": "4 K (1 at 3.59 and 3 at 3.73 Å), 4 Sb (1 at 3.66 and 3 at 3.69 Å) and 3 Na at 3.69 Å", "Na": "3 Sb at 3.22 Å and 6 K at 3.69 Å", "Sb": "3 Na at 3.22 Å and 8 K (2 at 3.66 and 6 at 3.69 Å)"}, "lowest_mixture_of_other_formulas": [{"formula": "K3Sb", "space_group": "P6_3/mmc", "share_of_atoms": 0.5, "formation_energy_eV_per_atom": -0.551, "structure_is_from": "the Materials Project"}, {"formula": "KNa2Sb", "space_group": "Fm-3m", "share_of_atoms": 0.5, "formation_energy_eV_per_atom": -0.589, "structure_is_from": "the Materials Project"}], "energy_above_that_mixture_meV_per_atom": -12}, "notes_on_the_results": {"notes": ["Learned potentials relaxed some other structures of this formula and put them higher, and DFT didn't calculate them. The nearest is in space group Fm-3m, and is estimated to lie about 150 meV per atom higher.", "The relaxed crystal is itself among the listed phases, one built by analogy with a form of K₂NaAs.", "No moments survive from a start with parallel spins.", "The band gap is direct, at Γ."], "on_the_method": {"known_error": "On compounds with a large volume per atom in our tests, it missed measured formation enthalpies by 0.06 eV per atom and volumes by 1.7% on average. Its competing phases and elements may have used any of our builds. Put on one zero, their energies agreed within 0.13 meV per atom in nine of ten, but about one magnetic run in fifty ended in another state."}}, "run_times": {"relaxation_and_ground_state": ["The learned potential PET-MAD, first guess at the structure, which DFT may not use (8 atoms): 9 s on 4 vCPUs (AMD EPYC).", "r²SCAN+rVV10 single point, 2 runs (8 atoms): 4 s (32 k-points, spin-polarised) and 5 s (75 k-points) on 4 vCPUs (AMD EPYC).", "r²SCAN+rVV10 relaxation (8 atoms, 75 k-points, 5 steps): 8 s on 4 vCPUs (AMD EPYC).", "r²SCAN+rVV10 relaxation (8 atoms, 196 k-points, 3 steps): 9 s on 16 vCPUs (AMD EPYC).", "r²SCAN+rVV10 single point with band energies (8 atoms, 108 k-points, bands at 60 k-points): 7 s on 16 vCPUs (AMD EPYC).", "r²SCAN+rVV10 single point with band energies (8 atoms, 108 k-points, bands at 3 k-points): 6 s on 4 vCPUs (Intel Xeon).", "r²SCAN+rVV10+SOC single point with band energies, 2 runs (8 atoms, 75 k-points): 7 s (with a search for the band edges over many further k-points) and 8 s (bands at 10 k-points) on 16 vCPUs (AMD EPYC).", "Together these used 10 vCPU-minutes."]}}